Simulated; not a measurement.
{"formula": "Ni3Ga7", "space_group": "Im-3m", "property": "orbital make-up of the electronic states", "method": {"name": "r²SCAN, with Löwdin's projections of the states", "program": "our DFT code", "known_error": "In our tests on 61 crystals, our DFT code and VASP agreed within 0.05 eV on a centre and 1 point on a share nine times in ten, but another choice of orbitals often changes a share by 10 to 60% of itself, and typically moves a centre by 0.1 eV, or by 0.3 for an early metal's d and 0.7 for a metal's p."}, "notes": ["Our DFT code projects the states on free atoms' orbitals, made orthogonal by Löwdin's method, and our own script averages over energy, so counts and shares are approximate.", "A shell's centre is the mean energy of the middle 80% of its filled states, over all its element's atoms, and its marks are the means around their 10% and 90% points. Its count includes its share of the bonds, so a formally empty shell has one too.", "Energies are from the Fermi level, and states are counted down to −12 eV, or −17 for Ga 4s and Ga 4p. A shell may have gaps between its marks, so its centre is a mean and needn't be a level. Weight in a distant band can pull a mark far out, and the centre too.", "Densities of states are of both spins, and are converged to about 5%, except beside narrow peaks and in dips. Those at the Fermi level are averaged over about 0.1 eV, so beside a steep edge they take in its tail.", "The rest of the states lies in shells that aren't named, such as most elements' outer s, or in no orbital, as between the atoms. Most metals' empty p shells aren't projected on, so their neighbours' counts and shares take in part of that weight.", "The remaining notes are on the crystal's structure and ground state.", "A real form can lie above another if it is made at high pressure or temperature. DFT can also misrank two forms, as r²SCAN puts rutile above anatase, and hcp Co above bcc."], "caution": "The crystal's structure or ground state is in some doubt; see the notes after the results.", "values": {"filled_shells": {"Ni 3d": {"electrons_per_atom": 8.9, "centre_eV": -2.24, "lower_mark_eV": -3.8, "upper_mark_eV": -1.1}, "Ga 4s": {"electrons_per_atom": 1.2, "centre_eV": -6.2, "lower_mark_eV": -10.0, "upper_mark_eV": -1.8}, "Ga 4p": {"electrons_per_atom": 2.0, "centre_eV": -4.0, "lower_mark_eV": -8.9, "upper_mark_eV": -0.8}}, "states_at_the_fermi_level_per_eV_per_atom": 0.21, "mean_states_per_eV_per_atom_in_ranges_from_the_fermi_level": {"−1.5 to 0 eV": 0.62, "−0.3 to 0 eV": 0.29, "0 to 0.3 eV": 0.18, "0 to 1.5 eV": 0.24}, "shares_at_the_fermi_level_percent": {"Ga 4p": 51, "Ni 3d": 29, "Ga 4s": 16, "the rest": 4}, "states_at_the_fermi_level_per_eV_per_atom_of_its_element": {"Ni 3d": 0.2, "Ga 4s": 0.046, "Ga 4p": 0.15}}, "structure": {"cell": {"a": 8.364}, "sites": [["Ni", "12e", 0.3505, 0, 0], ["Ga", "12d", 0.25, 0, 0.5], ["Ga", "16f", 0.1609, 0.1609, 0.1609]], "relaxed_in": "r²SCAN", "starting_structure": "a calculated one from the Materials Project"}, "ground_state": {"method": "r²SCAN", "program": "our DFT code", "energy_above_hull_meV_per_atom": 30, "magnetic_order": "none"}, "notes_on_the_results": {"notes": ["Within 1.5 eV of the Fermi level the density of states, per eV and atom and averaged over about 0.1 eV, is highest (1.28) at the lower end of that range. Within 1.5 eV of the Fermi level it is lowest (0.13) at +0.50 eV.", "The remaining notes are on the crystal's structure and ground state.", "The crystal lies 30 meV per atom above another structure of this formula, one from our own calculations in space group R-3m."]}, "run_times": {"this_property": ["Our DFT code, r²SCAN single point with density of states (20 atoms, 6×6×6 k-mesh, 11×11×11 k-mesh for the density of states): 25 s on 16 vCPUs (AMD EPYC)."]}}